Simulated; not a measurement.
{"formula": "NaAlF4", "space_group": "Cmcm", "property": "Bader charges", "method": {"name": "r²SCAN, with Bader's analysis of the density", "program": "our DFT code", "known_error": "In our tests on over 100 crystals, our DFT code's and VASP's mean charges of an element differed by 0.01 e in the median, and by about 0.3 e at most, in perchlorates, where our DFT code's match a calculation with all the electrons."}, "notes": ["A Bader charge is not an oxidation state: in a salt it's usually smaller, and in an alloy it also counts how the atoms share the space.", "Our own script averages the atoms' charges, and gives any maximum of the density on a bond between two like atoms of a non-metal or metalloid to those atoms.", "The remaining notes are on the crystal's structure and ground state.", "The gap of a halide in r²SCAN is typically 25 to 35% too narrow, by our tests."], "structure": {"cell": {"a": 3.622, "b": 14.913, "c": 5.251}, "sites": [["Na", "4c", 0, 0.3046, 0.25], ["Al", "4c", 0, 0.0852, 0.25], ["F", "4a", 0, 0, 0], ["F", "4c", 0, 0.581, 0.25], ["F", "8f", 0, 0.1701, 0.487]], "relaxed_in": "r²SCAN", "starting_structure": "a measured one from the Crystallography Open Database"}, "values": {"mean_charges_e": {"Na": 0.91, "Al": 2.65, "F": -0.89}, "mean_basin_volumes_Å3": {"Na": 8.5, "Al": 3.0, "F": 14.6}}, "ground_state": {"method": "r²SCAN", "program": "our DFT code", "energy_above_hull_meV_per_atom": 2, "magnetic_order": "none"}, "run_times": {"this_property": ["Our DFT code, r²SCAN single point with Bader charges (12 atoms, 288 k-points): 22 s on 4 vCPUs (AMD EPYC)."]}}